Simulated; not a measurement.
{"formula": "La2AuScTe5", "space_group": "Cmc2_1", "property": "band gap under pressure", "method": {"name": "r²SCAN+rVV10, from cells of slightly less and more volume with the shape and atoms relaxed, at 0 K", "program": "dft", "known_error": "In our tests of r²SCAN on nine mostly stiff crystals without moments, the gap's dE/d ln V was on average 1.0 eV from the measured one and its dE/dP 7 meV per GPa, though a soft crystal's error per GPa can be many times that."}, "notes": ["The remaining notes are on the crystal's structure and ground state.", "The ground state's band edges weren't searched for again with spin–orbit coupling, so its gap with that may be too wide. The ground state's two gaps alone don't show whether spin–orbit coupling has inverted the bands.", "Without spin–orbit coupling, a narrow gap in r²SCAN+rVV10 of a compound of Sb, Te, Hg or Tl can be too wide as well as too narrow."], "caution": "Some of these results are doubtful; see the notes after them.", "values": {"gap_slope_with_pressure_meV_per_GPa": -33.7, "gap_slope_with_log_volume_eV": 1.9, "least_direct_gap_slope_with_log_volume_eV": 1.9, "hydrostatic_bulk_modulus_GPa": 56.5}, "structure": {"cell": {"a": 4.347, "b": 18.966, "c": 12.997}, "sites": [["La", "4a", 0, 0.115, 0], ["La", "4a", 0, 0.1242, 0.3813], ["Au", "4a", 0, 0.4252, 0.2371], ["Sc", "4a", 0, 0.1871, 0.6803], ["Te", "4a", 0, 0.042, 0.6249], ["Te", "4a", 0, 0.2898, 0.0283], ["Te", "4a", 0, 0.3007, 0.343], ["Te", "4a", 0, 0.3484, 0.6885], ["Te", "4a", 0, 0.499, 0.9164]], "relaxed_in": "r²SCAN+rVV10", "starting_structure": "a calculated one from the Alexandria database"}, "ground_state": {"method": "r²SCAN+rVV10", "program": "dft", "energy_above_hull_meV_per_atom": 37, "band_gap_eV": 0.14, "band_gap_with_spin_orbit_eV": 0.13, "magnetic_order": "none"}, "notes_on_the_results": {"notes": ["With 1% less and more volume (steps of 0.01 in ln V), and the shape and atoms relaxed, the pressure changes by +0.58 and −0.55 GPa, which is a bulk modulus of 56.5 GPa. Each 1% of volume changes a by 0.26%, b by 0.34% and c by 0.39%.", "The r²SCAN+rVV10 gap changes by −19 meV when squeezed and by +19 meV when stretched, so dE/d ln V is 1.90 eV and dE/dP is −33.7 meV per GPa.", "The gap stays direct, so the least direct gap has nearly the same slope.", "Its elastic constants didn't settle whether the structure is mechanically stable, and these results are for it with its symmetry kept.", "Spin–orbit coupling may invert the bands, and these values, which leave it out, could then be far off."]}, "run_times": {"this_property": ["r²SCAN+rVV10 relaxation in a fixed cell, 6 runs (18 atoms, 80 k-points): from 47 s (1 step) to 3.0 min (6 steps) on 16 vCPUs (Intel Xeon), summing to 11 min.", "r²SCAN+rVV10 single point with band energies, 3 runs (18 atoms, 80 k-points): from 59 s (bands at 50 k-points) to 82 s (bands at 69 k-points) on 16 vCPUs (Intel Xeon), summing to 3.6 min.", "Together these used 3.8 vCPU-hours."]}}